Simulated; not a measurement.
{"formula": "YSc2Al2", "space_group": "P4/mbm", "property": "a calculation that gave no result", "of": {"calculation": "the spins' linear response", "settings": {"transition": "Néel", "functional": "r2SCAN"}}, "method": {"name": "the spins' linear response, for the crystal as relaxed in r²SCAN", "program": "dft"}, "caution": "The crystal's structure or ground state is in some doubt; see the notes after the results.", "structure": {"cell": {"a": 8.058, "c": 3.504}, "sites": [["Y", "2a", 0, 0, 0], ["Sc", "4h", 0.1768, 0.6768, 0.5], ["Al", "4g", 0.3816, 0.8816, 0]], "relaxed_in": "r²SCAN", "starting_structure": "a calculated one from the Alexandria database"}, "ground_state": {"method": "r²SCAN", "program": "dft", "energy_above_hull_meV_per_atom": 69, "magnetic_order": "antiferromagnetic", "kind_of_order_is_decided_in_this_method": false}, "notes_on_the_results": {"notes": ["The calculation in r²SCAN gave no ordering temperature. The response couldn't be completed, as happens where a moment dies on the finer mesh or the state is unstable, so there are no values.", "The remaining notes are on the crystal's structure and ground state.", "The magnetic order is undecided, since the lowest states are too close to rank with confidence. DFT often gives a metal weak moments that the real one lacks, so this one's may not be real."]}, "run_times": {"this_calculation": ["r²SCAN single point (10 atoms, 72 k-points, spin-polarised, light settings): 27 s on 4 vCPUs (Intel Xeon).", "r²SCAN single point with exchange couplings, stopped by an error (10 atoms, 500 k-points, spin-polarised): 78 s on 16 vCPUs (Intel Xeon).", "Together these used 23 vCPU-minutes."]}}